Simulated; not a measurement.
{"formula": "Sr2PdGe2", "space_group": "C2/m", "property": "orbital make-up of the electronic states", "method": {"name": "r²SCAN, with Löwdin's projections of the states", "program": "our DFT code", "known_error": "In our tests on 61 crystals, our DFT code and VASP agreed within 0.05 eV on a centre and 1 point on a share nine times in ten, but another choice of orbitals often changes a share by 10 to 60% of itself, and typically moves a centre by 0.1 eV, or by 0.3 for an early metal's d and 0.7 for a metal's p."}, "notes": ["Our DFT code projects the states on free atoms' orbitals, made orthogonal by Löwdin's method, and our own script averages over energy, so counts and shares are approximate.", "A shell's centre is the mean energy of the middle 80% of its filled states, over all its element's atoms, and its marks are the means around their 10% and 90% points. Its count includes its share of the bonds, so a formally empty shell has one too.", "Energies are from the Fermi level, and states are counted down to −12 eV, or −17 for Ge 4s and Ge 4p. A shell may have gaps between its marks, so its centre is a mean and needn't be a level. Weight in a distant band can pull a mark far out, and the centre too.", "Densities of states are of both spins, and are converged to about 5%, except beside narrow peaks and in dips. Those at the Fermi level are averaged over about 0.1 eV, so beside a steep edge they take in its tail.", "The rest of the states lies in shells that aren't named, such as most elements' outer s, or in no orbital, as between the atoms. Most metals' empty p shells aren't projected on, so their neighbours' counts and shares take in part of that weight.", "The empty d shell of Sr is projected on for the shares, and not for the counts.", "The d shell of Sr is wide enough to take in part of the neighbours' states, so its weight at the Fermi level can be too high."], "caution": "The crystal's structure or ground state is in some doubt; see the notes after the results.", "values": {"filled_shells": {"Pd 4d": {"electrons_per_atom": 9.5, "centre_eV": -2.98, "lower_mark_eV": -3.8, "upper_mark_eV": -1.8}, "Ge 4s": {"electrons_per_atom": 1.6, "centre_eV": -8.19, "lower_mark_eV": -9.9, "upper_mark_eV": -4.2}, "Ge 4p": {"electrons_per_atom": 3.4, "centre_eV": -2.0, "lower_mark_eV": -4.6, "upper_mark_eV": -0.4}}, "states_at_the_fermi_level_per_eV_per_atom": 0.5, "mean_states_per_eV_per_atom_in_ranges_from_the_fermi_level": {"−1.5 to 0 eV": 0.63, "−0.3 to 0 eV": 0.52, "0 to 0.3 eV": 0.49, "0 to 1.5 eV": 0.39}, "shares_at_the_fermi_level_percent": {"Ge 4p": 53, "Sr 4d": 28, "Pd 4d": 10, "Ge 4s": 1, "the rest": 7}, "states_at_the_fermi_level_per_eV_per_atom_of_its_element": {"Sr 4d": 0.35, "Pd 4d": 0.26, "Ge 4s": 0.017, "Ge 4p": 0.66}}, "structure": {"cell": {"a": 11.534, "b": 4.453, "c": 12.025, "beta": 122.94}, "sites": [["Sr", "4i", 0.0605, 0, 0.3483], ["Sr", "4i", 0.2029, 0, 0.1034], ["Pd", "4i", 0.2437, 0, 0.682], ["Ge", "4i", 0.3765, 0, 0.4183], ["Ge", "4i", 0.5047, 0, 0.1104]], "relaxed_in": "r²SCAN", "starting_structure": "a calculated one from the Open Quantum Materials Database"}, "ground_state": {"method": "r²SCAN", "program": "our DFT code", "energy_above_hull_meV_per_atom": 33, "magnetic_order": "none"}, "notes_on_the_results": {"notes": ["Within 1.5 eV of the Fermi level the density of states, per eV and atom and averaged over about 0.1 eV, is highest (0.87) at −0.95 eV. It stays above half of that from −1.78 to +0.42 eV, which reaches beyond those 1.5 eV. Within 1.5 eV of the Fermi level it is lowest (0.14) at +0.95 eV.", "The remaining notes are on the crystal's structure and ground state.", "The crystal's relaxation moved far from the starting structure."]}, "run_times": {"this_property": ["Our DFT code, r²SCAN single point with density of states, 2 runs (10 atoms, 9×9×9 k-mesh, 16×16×16 k-mesh for the density of states): 3.7 to 6.4 min each on 16 vCPUs (Intel Xeon).", "Of these, the runs added for the analysis of the shells (methods run: r²SCAN) used 59 vCPU-minutes.", "Of these, the runs added for the analysis of the Fermi level (methods run: r²SCAN) used 1.7 vCPU-hours.", "A calculation may also rest on runs that weren't added for it."]}}